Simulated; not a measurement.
{"formula": "C10H8AgN3O2", "space_group": "P2/c", "property": "Seebeck coefficient against doping and temperature", "of": {"carriers": "holes"}, "method": {"name": "Boltzmann equation at a constant relaxation time, on HSE06's bands with spin–orbit coupling, as our own script fitted them to its levels and r²SCAN's", "program": "The DFT code and BoltzTraP2 26.3.1", "known_error": "In our only tests with gaps over 1 eV in r²SCAN, on three oxides and TiCoSb, whose gaps reach 2.2 eV, it fell short of all 14 measured coefficients, typically by a third. Our checks add no k-points between the lines that a note describes, so a value can occasionally be off by several times what they show, above all where many bands cross near an edge, as in a supercell."}, "notes": ["Each mass is that of one parabolic band with as many holes and the same conductivity or Seebeck coefficient.", "While one sign of carrier conducts, the coefficient depends on how the relaxation time changes with energy, and not on its length. The second set of values has scattering in proportion to the density of states, which in doped crystals missed measurements by more, nearly always falling short, and sometimes had the wrong sign.", "The highest power factor is sought among the dopings of 10¹⁷ to 10²¹ per cm³ that give the coefficient the carriers' own sign, and leave the Fermi level within 0.5 eV of the gap.", "Doping only moves the Fermi level in the static crystal's bands, which is crude at 10²¹ per cm³. Phonon drag and polarons are left out, and whether the crystal can be so doped or so heated isn't calculated.", "The remaining notes are on the crystal's structure and ground state.", "r²SCAN+rVV10 puts Cu's and Ag's filled d levels too high, so such a compound's gap is typically 0.6 to 1.1 eV too narrow, and can close."], "caution": "Some of these results are doubtful; see the notes after them.", "structure": {"cell": {"a": 7.337, "b": 5.896, "c": 11.47, "beta": 108.52}, "sites": [["Ag", "2e", 0, -0.0019, 0.25], ["C", "4g", 0.203, 0.1611, 0.5165], ["C", "4g", 0.3008, 0.2002, 0.9903], ["C", "4g", 0.3212, 0.1676, 0.6376], ["C", "4g", 0.4229, 0.2086, 0.1102], ["C", "4g", 0.4354, 0.0208, 0.1862], ["O", "4g", 0.1419, 0.4092, 0.2448], ["N", "2e", 0, 0.5224, 0.25], ["N", "4g", 0.1922, 0.0187, 0.9434], ["H", "4g", 0.1111, 0.3036, 0.4759], ["H", "4g", 0.2882, 0.3424, 0.9281], ["H", "4g", 0.3186, 0.3163, 0.6929], ["H", "4g", 0.5122, 0.3562, 0.1435]], "relaxed_in": "r²SCAN+rVV10", "starting_structure": "a measured one from the Crystallography Open Database"}, "values": {"net_doping_per_cm3": [1e+18, 1e+19, 1e+20, 1e+21], "seebeck_coefficient_microvolt_per_K": {"300 K": [677, 479, 282, 99], "600 K": [736, 538, 340, 140], "900 K": [762, 563, 365, 162]}, "seebeck_coefficient_with_scattering_by_density_of_states_microvolt_per_K": {"300 K": [658, 460, 267, 117], "600 K": [756, 558, 361, 173], "900 K": [793, 595, 397, 197]}, "seebeck_coefficient_by_axis_microvolt_per_K": {"best conducting": {"300 K": [682, 484, 287, 102], "600 K": [740, 542, 343, 143], "900 K": [765, 566, 367, 164]}, "second": {"300 K": [624, 426, 226, 16], "600 K": [660, 461, 261, 43], "900 K": [677, 479, 278, null]}, "third": {"300 K": [null, null, null, null], "600 K": [null, null, null, null], "900 K": [null, null, null, null]}}, "conductivity_over_relaxation_time_1e18_per_ohm_m_s": {"300 K": [0.013, 0.13, 1.3, 13], "600 K": [0.013, 0.13, 1.3, 12], "900 K": [0.012, 0.12, 1.2, 12]}, "conductivity_over_relaxation_time_by_axis_1e18_per_ohm_m_s": {"best conducting": {"300 K": [0.037, 0.37, 3.7, 36], "600 K": [0.036, 0.36, 3.6, 36], "900 K": [0.036, 0.36, 3.5, 35]}, "second": {"300 K": [0.003, 0.029, 0.28, 1.4], "600 K": [0.0016, 0.016, 0.16, 0.92], "900 K": [0.0011, 0.011, 0.1, null]}, "third": {"300 K": [null, null, null, null], "600 K": [null, null, null, null], "900 K": [null, null, null, null]}}, "fermi_level_below_the_valence_band_top_eV": {"300 K": [-0.14, -0.08, -0.02, 0.07], "600 K": [-0.33, -0.21, -0.09, 0.06], "900 K": [-0.53, -0.36, -0.17, 0.04]}, "conductivity_mass_in_electron_masses": {"300 K": [2.1, 2.1, 2.1, 2.2], "600 K": [2.2, 2.2, 2.2, 2.3], "900 K": [2.3, 2.3, 2.3, 2.4]}, "seebeck_mass_in_electron_masses": {"300 K": [4.2, 4.2, 4.1, 3.5], "600 K": [3.3, 3.3, 3.2, 2.8], "900 K": [2.7, 2.7, 2.6, 2.3]}, "highest_power_factor_over_relaxation_time_1e10_W_per_m_K2_s": {"300 K": 15, "600 K": 25, "900 K": 32}, "doping_at_that_power_factor_per_cm3": {"300 K": 4e+20, "600 K": 7e+20, "900 K": 8e+20}, "seebeck_coefficient_at_that_power_factor_microvolt_per_K": {"300 K": 160, "600 K": 177, "900 K": 183}, "gap_of_these_bands_eV": 2.16}, "ground_state": {"method": "r²SCAN+rVV10", "program": "dft", "energy_above_hull_meV_per_atom": 364, "magnetic_order": "none"}, "notes_on_the_results": {"notes": ["The bands are r²SCAN's, corrected by a fit to HSE06's own levels at 36 k-points. Near the edges the fit misses a point that is left out of it by about 2 meV, on average.", "The bands have a gap of 2.16 eV, against a gap of 1.04 eV in r²SCAN with spin–orbit coupling.", "Within 0.3 eV of their top, the valence bands have maxima at the zone-boundary point k = (0.5, 0, 0) (one valley). Here k is in the reciprocal axes of the conventional cell. Valleys with a barrier of under 15 meV between them count as one. Where two bands cross, the interpolation can make the crossing look like a valley.", "The sums count the calculated bands' states within 1.2 eV of the band edges, with BoltzTraP2's limit on the Fermi function's argument (fd._FD_XMAX) set to 60. For the second set, our script finds the mean squared velocity at each energy in bins of 0.005 meV, on up to eight randomly shifted k-meshes.", "BoltzTraP2 interpolated the bands from 519 k-points that symmetry leaves distinct, and misses further points near the edges by about 1 meV. The crystal's lattice planes lie up to 10.9 Å apart, so each k-point near a band edge was put on a line of 12 across the zone, at right angles to those planes. As a check, the sums were repeated with lines of half as many, and with a Fourier series that is smoother from one line to the next, each time with other random shifts. That changes the given tables of Seebeck coefficients and conductivities by 5% or less, with a coefficient's size taken as at least 86 μV/K and at most 500. Any that it changes by over 5%, or doesn't give, is null, as is an axis's coefficient wherever its conductivity is. So is any mass or power factor that rests on one, or itself changes by over 10%, or whose best doping isn't settled. The values along an axis are null wherever it conducts under 2% as well as the best, since the fit's errors of a few meV can exceed the bands' own dispersion along it.", "The values without an axis are for grains of all orientations side by side. In so low a symmetry the axes are the conductivity's principal ones, which are found anew at each doping and temperature. It can conduct under 5% as well along the second and along the third as it does at best, so the coefficient there is of little use.", "The remaining notes are on the crystal's structure and ground state.", "Its volume ends 5% smaller than in the measured structure from which it began. The calculation leaves out thermal and zero-point expansion."]}, "run_times": {"this_property": ["r²SCAN single point, 2 runs (48 atoms): 7 s (24 k-points) and 15 s (96 k-points) on 16 vCPUs (AMD EPYC).", "r²SCAN single point with band energies, 2 runs (48 atoms, 24 k-points): 13 s (bands at 41 k-points) and 14 s (bands at 63 k-points) on 16 vCPUs (AMD EPYC).", "r²SCAN+SOC single point with band energies, 7 runs (48 atoms, 24 k-points): from 15 s (bands at 8 k-points) to 55 s (bands at 59 k-points) on 16 vCPUs, summing to 3.9 min.", "Gaussian-process model of a hybrid's correction to the bands, 3 runs: 1 s each on 4 vCPUs (Intel Xeon), summing to 3 s.", "HSE06+SOC single point with band energies, 4 runs (48 atoms, 12 k-points, light settings): from 62 s (bands at 6 k-points) to 2.9 min (bands at 9 k-points) on 32 vCPUs, summing to 7.2 min.", "r²SCAN+SOC single point with band energies, 5 runs (48 atoms, 24 k-points): from 69 s (bands at 67 k-points) to 2.3 min (bands at 68 k-points) on 16 vCPUs (Intel Xeon), summing to 8.3 min.", "BoltzTraP2, band interpolation and Boltzmann transport, 3 runs (48 atoms, 6 bands): from 8 s (315 irreducible k-points) to 9 s (519 irreducible k-points) on 4 vCPUs (AMD EPYC), summing to 25 s.", "BoltzTraP2, band interpolation and search for valleys (48 atoms, 6 bands, 189 irreducible k-points): 4 s on 4 vCPUs (AMD EPYC).", "Together these used 7.3 vCPU-hours."]}}